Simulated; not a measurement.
{"material": "amorphous Ge₄₂Si₂₂Te₃₆", "family": "selector and phase-change alloys", "design": {"base": "Ge", "second": "Si", "second_percent": 22, "third": "Te", "third_percent": 36, "fourth": null, "fourth_percent": 0}, "nominal_atomic_percent": {"Ge": 42.0, "Si": 22.0, "Te": 36.0}, "method": "One cell of this glass, which learned potentials quenched from the melt and DFT then relaxed. One cell's values scatter about the glass's. The melts were cooled under a load, which was chosen to bring six trial glasses near their measured densities. So fast a quench leaves more disorder than a real glass has, and the composition may really crystallise or unmix. VASP then calculated the cells in r²SCAN+rVV10 at one k-point, without spin. A learned potential proposes how the ions follow a strain or a field, and directions in which it slides are pinned. That can leave one cell's modulus a fifth too high. The moduli are Voigt's averages, an upper bound. Neighbours are counted within 0.4 Å of the sum of their covalent radii but not across four-membered rings, and their means are over the atoms. The mean bond length averages each kind of bond's median. The formation energy is from the elements' crystals and molecules, with no correction. The electrons' responses are plain r²SCAN's. The spectrum is of independent electrons on a finer mesh, with the empty bands raised by HSE06's shift. Tauc's line is fitted where α is 100,000 to 400,000 per cm. The index is at 1550 nm, from that spectrum alone. The index leaves out the defects' absorption, below the Tauc gap or under 0.25 eV in r²SCAN. A nearly gapless cell's index can be a fifth from the others'.", "check_against_measurements": {"summary": "Against measurements on chalcogenide films and glasses, this method's mean error, and its root-mean-square error in a change, were: density 3% low and 4% (32 cases, and 1 with no value); Young's modulus 14% low and 20% (32 cases); index 7% high and 11% (18 cases); dielectric constant κ 4% high and 24% (8 cases, and 2 with no value); Tauc gap 22% low and 29% (27 cases). Over amorphous materials of all sorts, they were 1% high and 2% for 50 bond lengths, and 1% high and 13% for 53 coordination numbers. Between like materials the Tauc gap did no better than predicting no change. There were too few cases to judge dielectric constant κ. No formation energy or thermal conductivity was compared.", "properties": {"density": {"bar": "met", "least_change_taken_as_resolved": "10%"}, "Young's modulus": {"bar": "missed, with an error in a change of 20%, against a bar of 13% and 44% for predicting no change", "least_change_taken_as_resolved": "22%"}, "refractive index": {"bar": "missed, with an error in a change of 11%, against a bar of 3.5% and 22% for predicting no change", "least_change_taken_as_resolved": "13%"}, "mean bond length": {"bar": "missed, with an error in a change of 2.7% among films, against a bar of 2% and 22% for predicting no change", "least_change_taken_as_resolved": "4%"}, "mean coordination number": {"bar": "missed, with an error in a change of 13% (15% among films), against a bar of 10% and 69% for predicting no change", "least_change_taken_as_resolved": "17%"}}, "failed": {"Tauc gap, between like materials": "an error in a change of 29%, against a bar of 9% and 24% for predicting no change"}}, "atoms_in_the_cell": {"Ge": 42, "Si": 22, "Te": 36}, "density_g_per_cm3": 4.805, "youngs_modulus_gpa": 43.707, "mean_coordination": 3.32, "mean_bond_length_angstrom": 2.533, "formation_energy_ev_per_atom": 0.107, "static_dielectric_constant": 19.458, "refractive_index": 4.445, "tauc_gap_ev": 0.465, "bulk_modulus_gpa": 29.389, "shear_modulus_gpa": 17.453, "electronic_dielectric_constant": 15.802, "hse06_gap_between_levels_at_gamma_ev": 0.651, "failures": [], "structure_from_the_learned_potential": {"cubic_cell_side_angstrom": 14.232, "positions_angstrom": {"Ge": [[1.485, 2.083, 3.174], [11.533, 5.901, 12.217], [12.383, 10.517, 1.638], [7.255, 9.449, 3.401], [0.337, 14.168, 14.098], [12.322, 12.957, 4.965], [11.146, 1.911, 14.151], [13.774, 9.03, 14.204], [12.889, 3.473, 5.724], [2.099, 7.091, 4.085], [5.76, 3.508, 3.111], [13.549, 6.166, 10.411], [6.378, 0.624, 8.086], [2.569, 5.044, 11.775], [7.919, 12.852, 12.675], [12.003, 6.216, 8.396], [3.704, 1.246, 0.537], [9.244, 4.609, 12.308], [2.706, 6.279, 1.787], [14.122, 13.753, 6.566], [13.456, 5.713, 6.516], [8.443, 1.166, 2.392], [6.696, 6.522, 0.512], [1.41, 6.133, 7.509], [7.834, 5.957, 10.683], [11.558, 2.311, 7.424], [7.146, 1.071, 12.597], [5.173, 5.796, 2.334], [7.056, 1.582, 10.192], [5.463, 12.026, 12.745], [10.5, 8.129, 8.328], [1.92, 8.423, 8.442], [5.345, 9.713, 13.761], [0.973, 3.879, 13.4], [3.906, 1.831, 2.928], [11.326, 12.775, 1.287], [7.021, 2.747, 1.072], [6.198, 12.514, 8.689], [0.124, 0.2, 2.319], [1.722, 7.766, 0.026], [9.924, 1.151, 5.999], [13.54, 9.527, 5.673]], "Si": [[7.732, 9.334, 9.534], [1.837, 12.254, 7.118], [4.718, 11.591, 10.378], [0.817, 8.102, 10.595], [10.693, 8.818, 1.569], [4.891, 4.316, 12.034], [4.488, 13.975, 3.952], [10.454, 1.639, 3.689], [3.909, 13.092, 0.057], [7.067, 8.852, 1.007], [6.134, 6.262, 12.449], [12.067, 0.096, 3.02], [2.547, 7.435, 12.039], [4.806, 8.145, 12.044], [5.409, 9.308, 10.125], [13.223, 11.056, 3.848], [1.814, 1.643, 13.337], [5.049, 2.159, 13.026], [7.583, 1.561, 6.213], [3.785, 13.185, 6.103], [9.346, 2.189, 12.457], [1.447, 9.958, 6.626]], "Te": [[12.109, 13.777, 13.149], [8.486, 11.742, 9.582], [0.885, 1.979, 5.761], [8.101, 8.253, 7.263], [8.671, 12.989, 1.257], [0.751, 4.287, 1.87], [1.204, 12.261, 3.414], [13.576, 7.209, 4.334], [12.118, 10.106, 7.796], [5.964, 3.968, 9.724], [9.646, 1.171, 10.135], [2.245, 11.969, 9.677], [9.782, 8.479, 10.85], [13.418, 9.728, 11.647], [3.259, 1.169, 11.33], [10.134, 12.84, 6.315], [9.134, 9.656, 14.016], [6.873, 3.877, 5.511], [11.387, 3.981, 3.65], [5.896, 7.295, 4.307], [13.124, 0.661, 8.733], [2.989, 9.472, 4.748], [3.378, 9.334, 1.242], [9.626, 8.061, 3.649], [4.472, 7.826, 8.311], [12.724, 3.444, 12.465], [10.366, 4.239, 8.753], [2.968, 5.188, 5.655], [4.977, 12.202, 2.209], [8.758, 4.841, 0.802], [12.161, 6.921, 0.562], [3.952, 1.145, 7.394], [1.681, 12.023, 13.631], [1.262, 4.358, 9.477], [5.517, 11.355, 6.476], [7.046, 14.098, 4.393]]}}, "structure_relaxed_by_dft": {"cubic_cell_side_angstrom": 14.187, "positions_angstrom": {"Ge": [[1.42, 2.107, 3.26], [11.482, 5.677, 12.203], [12.641, 10.45, 1.455], [7.27, 9.497, 3.395], [0.35, 0.072, 14.018], [12.218, 12.893, 4.834], [11.239, 1.953, 14.102], [13.947, 8.599, 0.091], [12.801, 3.446, 5.756], [2.016, 7.11, 4.006], [5.62, 3.592, 3.177], [13.575, 5.966, 10.374], [6.351, 0.655, 8.078], [2.614, 4.862, 11.632], [7.873, 12.781, 12.571], [11.978, 6.161, 8.42], [3.635, 1.342, 0.522], [9.18, 4.594, 12.407], [2.54, 5.962, 1.842], [14.012, 13.651, 6.476], [13.466, 5.679, 6.54], [8.271, 1.202, 2.32], [6.592, 6.557, 0.523], [1.503, 6.087, 7.48], [7.905, 5.924, 10.699], [11.459, 2.245, 7.42], [7.167, 1.024, 12.528], [5.046, 5.856, 2.346], [7.107, 1.618, 10.156], [5.405, 12.033, 12.69], [10.498, 8.12, 8.245], [1.964, 8.375, 8.424], [5.336, 9.729, 13.704], [0.847, 4.18, 13.38], [3.822, 1.873, 2.938], [11.215, 12.59, 1.315], [6.841, 2.905, 1.144], [6.133, 12.515, 8.675], [0.06, 0.296, 2.286], [1.915, 7.374, 14.115], [9.82, 1.098, 5.952], [13.562, 9.608, 5.701]], "Si": [[7.72, 9.388, 9.519], [1.813, 12.228, 7.084], [4.632, 11.599, 10.339], [0.833, 7.948, 10.568], [10.85, 8.751, 1.543], [4.954, 4.294, 12.005], [4.369, 13.96, 3.934], [10.326, 1.631, 3.642], [3.861, 13.15, 0.019], [7.053, 8.869, 1.017], [6.155, 6.278, 12.394], [11.951, 0.119, 2.921], [2.676, 7.253, 11.858], [4.849, 8.155, 11.966], [5.393, 9.332, 10.057], [13.193, 10.987, 3.773], [1.776, 1.901, 13.286], [5.256, 2.273, 13.222], [7.488, 1.554, 6.159], [3.725, 13.214, 6.094], [9.345, 2.178, 12.506], [1.536, 9.93, 6.59]], "Te": [[12.075, 13.702, 13.162], [8.468, 11.801, 9.539], [0.827, 1.938, 5.819], [8.008, 8.286, 7.253], [8.563, 13.042, 1.165], [0.454, 4.276, 2.273], [1.179, 12.31, 3.354], [13.49, 7.269, 4.407], [12.229, 10.074, 7.911], [5.982, 3.935, 9.679], [9.711, 1.134, 10.192], [2.161, 12.069, 9.687], [9.785, 8.467, 10.776], [13.528, 9.572, 11.815], [3.329, 1.226, 11.389], [10.008, 12.699, 6.144], [9.178, 9.558, 14.003], [6.89, 3.93, 5.493], [11.246, 3.984, 3.716], [5.942, 7.308, 4.313], [12.944, 0.457, 8.673], [2.983, 9.46, 4.607], [3.344, 9.24, 1.127], [9.634, 8.063, 3.611], [4.569, 7.85, 8.197], [12.729, 3.271, 12.175], [10.299, 4.197, 8.729], [3.062, 5.277, 5.581], [4.82, 12.146, 2.214], [8.648, 4.904, 0.888], [12.123, 6.633, 0.569], [3.926, 1.237, 7.38], [1.653, 12.053, 13.609], [1.495, 4.204, 9.281], [5.495, 11.383, 6.414], [6.932, 14.054, 4.332]]}}, "run_times": ["melt and quench on a learned NEP in LAMMPS, and an anneal on PET-MAD-S 1.6, 6 runs (100 atoms): 840 to 899 s each on 4 vCPUs (AMD EPYC, Intel Xeon).", "r²SCAN+rVV10 relaxation in VASP, 6 runs (100 atoms): 392 to 1,400 s each on 16 vCPUs (AMD EPYC, Intel Xeon).", "r²SCAN response to a field in VASP, with no result: 5,037 s on 16 vCPUs (Intel Xeon).", "r²SCAN+rVV10 elastic constants in VASP, 6 runs (100 atoms): 746 to 2,351 s each on 16 vCPUs (AMD EPYC, Intel Xeon).", "HSE06 levels in VASP, 4 runs (100 atoms): 123 to 267 s each on 16 vCPUs (AMD EPYC, Intel Xeon).", "r²SCAN optical spectrum in VASP, 4 runs (100 atoms): 310 to 666 s each on 16 vCPUs (AMD EPYC).", "r²SCAN response to a field in VASP, 3 runs (100 atoms): 1,400 to 7,358 s each on 16 vCPUs (AMD EPYC, Intel Xeon).", "r²SCAN+rVV10 force constants in VASP, 2 runs (100 atoms): 456 to 518 s each on 16 vCPUs (Intel Xeon)."]}